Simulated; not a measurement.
{"formula": "Li2HPO3·H2O", "space_group": "P2_1/c", "property": "point defect", "of": {"defect": "C on O's site", "site_is_one_of": [["O", "4e", 0.1054, 0.5066, 0.8952], ["O", "4e", 0.18, 0.6394, 0.4222], ["O", "4e", 0.185, 0.1425, 0.9276], ["O", "4e", 0.2238, 0.7112, 0.7281], ["O", "4e", 0.2623, 0.1378, 0.2473], ["O", "4e", 0.3021, 0.1481, 0.5581], ["O", "4e", 0.3106, 0.6331, 0.0671], ["O", "4e", 0.3907, 0.0002, 0.1028]]}, "method": {"name": "r²SCAN+rVV10 supercell at one k-point, searched from several starting structures in PBEsol, corrected for its size, and set against HSE06's band edges", "program": "VASP 6.6.1, with our DFT code for the band edges and the permittivity, and pydefect 0.10.1 for the correction", "known_error": "Twenty-four acceptors' levels were 0.26 eV from measured ones on average, and mostly too deep; formation energies were 0.5 eV off for Schottky and Frenkel pairs, nearly all in halides, and a like calculation of neutral oxygen vacancies was 0.8 eV off."}, "notes": ["Only the nearest neighbours are listed, so longer bonds may be left out.", "The remaining notes are on the crystal's structure and ground state.", "The gap in r²SCAN+rVV10 is typically 20 to 30% too narrow, by our tests."], "caution": "Some of these results are doubtful; see the notes after them.", "structure": {"cell": {"a": 4.985, "b": 8.975, "c": 16.646, "beta": 93.41}, "sites": [["Li", "4e", 0.1771, 0.1478, 0.0468], ["Li", "4e", 0.1887, 0.6796, 0.6114], ["Li", "4e", 0.3047, 0.6686, 0.9461], ["Li", "4e", 0.3069, 0.1569, 0.4399], ["H", "4e", 0.0755, 0.7358, 0.2511], ["H", "4e", 0.2271, 0.0111, 0.8078], ["H", "4e", 0.2271, 0.0632, 0.288], ["H", "4e", 0.3062, 0.0225, 0.6818], ["H", "4e", 0.2884, 0.0802, 0.1984], ["H", "4e", 0.3886, 0.7341, 0.2426], ["P", "4e", 0.2002, 0.0113, 0.602], ["P", "4e", 0.3023, 0.0019, 0.8905], ["O", "4e", 0.1054, 0.5066, 0.8952], ["O", "4e", 0.18, 0.6394, 0.4222], ["O", "4e", 0.185, 0.1425, 0.9276], ["O", "4e", 0.2238, 0.7112, 0.7281], ["O", "4e", 0.2623, 0.1378, 0.2473], ["O", "4e", 0.3021, 0.1481, 0.5581], ["O", "4e", 0.3106, 0.6331, 0.0671], ["O", "4e", 0.3907, 0.0002, 0.1028]], "relaxed_in": "r²SCAN+rVV10", "starting_structure": "a calculated one from the Materials Project"}, "values": {"stable_charges": null, "transition_levels": null, "formation_energy_with_fermi_level_at_valence_band_top_eV": null, "formation_energy_with_fermi_level_in_mid_gap_eV": null}, "ground_state": {"method": "r²SCAN+rVV10", "program": "our DFT code", "energy_above_hull_meV_per_atom": 18, "magnetic_order": "none"}, "notes_on_the_results": {"notes": ["Charges from +4 to −2 were calculated, in a supercell of 160 atoms whose images lie 10.0 Å apart. There, at one mean-value k-point, away from Γ, VASP relaxed 26 defect structures with PBEsol, and then, with r²SCAN+rVV10, the best at each charge that the defect held. A relaxation stops, often at its first step in the second functional, once it is predicted to gain under 4 meV more in the first or 8 meV in the second, and that gain is counted. One that runs out of steps may have up to 50 meV left. The size correction (after Kumagai and Oba) uses a static permittivity of 4.0 to 5.9 by axis. Of the eight sites that O has, only three were calculated.", "The band edges are HSE06's, by our DFT code, 7.9 eV apart. Aligned by the mean electrostatic potential, HSE06's valence-band top lies 0.72 eV below r²SCAN+rVV10's, and its conduction-band bottom 0.39 eV above r²SCAN+rVV10's, whose gap is 6.81 eV with the supercell's settings. Unless it is said below, a deep level stays put while those edges move, so its depth changes by that edge's shift.", "The defect's levels aren't settled, since at a charge of +4, +2 and −1 a run didn't finish or didn't settle.", "The study goes on without counting those runs of the defect, so none of the numbers below is settled. That leaves no calculated state at a charge of +4, though one there may be stable. It may lie far lower, so any formation energy below may be far too high, and any charge beyond those that were calculated is a guess. The perfect crystal itself may gain by the distortion that one of the defect's states sets off. As the Fermi level rises through the gap, the defect's charge goes from +3 to +1, then 0, then −2. (+3/+1) lies 1.60 eV above the valence-band top and 6.31 eV below the conduction-band bottom. It takes more than one electron at once (negative U), and there the charge +2 lies 0.70 eV higher. (+1/0) lies 3.41 eV above the valence-band top and 4.51 eV below the conduction-band bottom. (0/−2) lies 5.78 eV above the valence-band top and 2.14 eV below the conduction-band bottom. It takes more than one electron at once, but there the charge −1 lies 0.09 eV higher, so near that a negative U isn't shown.", "At a charge of −2, it has 1 H at 1.10 Å and 1 P at 1.73 Å, where O had 1 P at 1.52 Å and 2 Li at 1.88 Å (of which 2 Li are now 2.17 to 2.21 Å away), and lies 0.8 Å off the site, and one O atom has moved 2.0 Å towards the defect's site. At a charge of 0, it has 1 H at 1.09 Å and 1 P at 1.72 Å, where O had 1 P at 1.52 Å and 2 Li at 1.88 Å (of which 2 Li are now 2.11 to 2.26 Å away), and lies 1.0 Å off the site, and one H atom has moved 1.7 Å towards the defect's site. At a charge of +1, with one unpaired electron and 91% of the atoms' spin on one C and one O, it has 1 H at 1.09 Å and 1 P at 1.78 Å, where O had 1 P at 1.52 Å and 2 Li at 1.88 Å (of which 2 Li are now 2.53 to 2.88 Å away), and lies 1.3 Å off the site, and one H atom has moved 1.7 Å towards the defect's site. At a charge of +3, with one unpaired electron and 72% of the atoms' spin on one O and one C, it has 1 O at 1.19 Å, where O had 1 P at 1.52 Å and 2 Li at 1.88 Å (of which 2 Li are now 2.48 to 2.61 Å away and 1 P is now 1.89 Å away), and lies 0.9 Å off the site, and 4 H atoms have moved 1.4 to 1.6 Å off their sites.", "Formation energy, not settled: 5.02 eV with the Fermi level in mid-gap (−1.59 eV at the valence-band top and 0.75 eV at the conduction-band bottom), with chemical potentials, counted from the elements at 0 K, of −1.29 eV for C and −3.31 eV for O, in equilibrium with solid Li₃PO₄ from the Materials Project, solid LiH₂PO₄ from the Materials Project, solid CH₄ from the Materials Project and solid PH₃ from our own calculations. By these energies the crystal can't form from H₂ and O₂ at 1000 K and 1 bar (−0.71 eV for H and −1.10 eV for O), so, of the growths that its competing phases allow, the one that needs the least of those gases is taken, whether or not it is the best. Where the energy is below zero, the defect would form until it had moved the Fermi level. These energies put the crystal 17 meV per atom above its competing phases of other formulas, which is within the functional's error, so it is taken as level with them, which narrows the chemical potentials' range or fixes them.", "At a charge of +1 the defect can capture an electron from the conduction-band bottom, which frees 4.51 eV. Its luminescence isn't settled, since its levels aren't, so these numbers are only for information. The atoms then move, by 3.2 amu^½ Å in mass-weighted distance, and give 1.79 eV to phonons, so the emission peaks at 2.72 eV. Of that relaxation, 0.31 eV is the correction for the cell's size, mostly for the ions' polarisation beyond it. The motion and its forces are only those within the cell. By the forces that set off that motion, the phonons' mean energy is 103 meV, and so the Huang–Rhys factor is 17. That makes the band 1.01 eV wide at half its height in the cold, and 1.03 eV at 300 K. The two states' parabolas cross 1.0 eV up, which is the classical barrier to capture without light. Any error in HSE06's gap passes into these energies.", "At a charge of +4, +2, −1 and −2 at least one starting structure didn't settle, or rearranged the whole cell, and is left out. It didn't settle on every site, so a lower one may have been missed."]}, "run_times": {"this_property": ["Our DFT code, r²SCAN single point, 2 runs (80 atoms): 9 s (16 k-points) and 26 s (60 k-points) on 16 vCPUs (AMD EPYC).", "Our DFT code, r²SCAN single point with band energies, 3 runs (80 atoms): from 11 s (16 k-points, bands at 5 k-points) to 33 s (16 k-points, bands at 44 k-points) on 16 vCPUs (AMD EPYC), summing to 57 s.", "Our DFT code, HSE06 single point with band energies (80 atoms, 8 k-points, bands at 2 k-points): 3.5 min on 32 vCPUs (AMD EPYC).", "Our DFT code, r²SCAN DFPT Γ-point phonons, permittivity and Born charges with their ground state (80 atoms, 16 k-points, further k-points of its own for the field's response): 4.7 min on 16 vCPUs (AMD EPYC).", "pydefect, finite-size charge corrections, 21 runs: 2 to 4 s each on 4 vCPUs, summing to 55 s.", "Its runs, timed or not, include those on the perfect crystal, and any on an element, but not those behind its hull of competing phases."]}}